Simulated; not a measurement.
{"formula": "ZnCoTe3O8", "space_group": "C2", "property": "effective masses", "method": {"name": "r²SCAN+U without spin–orbit coupling or phonons, as the bare bands' conductivity masses, averaged over each edge's carriers at 300 K", "program": "The DFT code and BoltzTraP2 26.3.1"}, "notes": ["A carrier's mass is the harmonic mean over directions.", "The distance to the next band is the least at one k-point, among the states within 0.1 eV of the edge.", "The moments are held in their order, which a real crystal may have lost at 300 K. Another order, even of nearly the same energy, can halve or double a heavy mass.", "Values are capped at 50 mₑ. A heavier mass is only rough, and the interpolation's noise can make it far too light.", "These masses can depend strongly on the U, and with the same U two codes differed by a quarter in one of our tests. Real carriers in such a crystal may hop as small polarons, which are left out.", "The remaining notes are on the crystal's structure and ground state.", "In our tests on oxides, the gap in r²SCAN with a U missed measured ones by 0.5 eV on average, and was about as often too wide as too narrow.", "r²SCAN+U can choose the wrong magnetic order, or give one to a crystal that really has none."], "caution": "Some of these results are doubtful; see the notes after them.", "structure": {"cell": {"a": 12.734, "b": 5.203, "c": 11.71, "beta": 99.25}, "sites": [["Zn", "4c", 0.2284, 0, 0.0956], ["Co", "4c", 0.2284, 0.5843, 0.5997], ["Te", "2a", 0, 0.651, 0], ["Te", "2b", 0, 0.9392, 0.5], ["Te", "4c", 0.1358, 0.5923, 0.306], ["Te", "4c", 0.1369, 0.9879, 0.8026], ["O", "4c", 0.0798, 0.7145, 0.6059], ["O", "4c", 0.0807, 0.8765, 0.1046], ["O", "4c", 0.113, 0.6774, 0.8888], ["O", "4c", 0.1142, 0.905, 0.3911], ["O", "4c", 0.1945, 0.4114, 0.4405], ["O", "4c", 0.2006, 0.1641, 0.9374], ["O", "4c", 0.2364, 0.2711, 0.7146], ["O", "4c", 0.2383, 0.2971, 0.2206]], "relaxed_in": "r²SCAN+U (U = 2.3 eV on Co)", "starting_structure": "a calculated one from the Materials Project"}, "values": {"electron_mass_mₑ": 3.6, "electron_masses_by_direction_mₑ": {"at 3° from a": 1.7, "along b": 4.8, "at 3° from the normal to the ab plane": 31}, "electron_density_of_states_mass_mₑ": 4.9, "effective_density_of_conduction_states_at_300_K_per_cm3": 2.8e+20, "distance_to_the_next_conduction_band_of_its_spin_eV": 0.06, "hole_mass_mₑ": 9.5, "hole_masses_by_direction_mₑ": {"along b": 4.9, "along a": 9.1, "normal to the ab plane": "over 50"}, "hole_density_of_states_mass_mₑ": 6.5, "effective_density_of_valence_states_at_300_K_per_cm3": 4.1e+20, "distance_to_the_next_valence_band_of_its_spin_eV": 0.02}, "ground_state": {"method": "r²SCAN+U", "program": "dft", "energy_above_hull_meV_per_atom": 0, "magnetic_order": "antiferromagnetic"}, "notes_on_the_results": {"notes": ["Holes: 4.94 mₑ along b, 9.12 along a and 250 normal to the ab plane, with a harmonic mean of 9.49. Their density-of-states mass, with all bands and valleys, is 6.48 mₑ. At the edge's own wavevector, the next band of its spin lies 0.12 eV lower. Among the states within 0.1 eV of the edge, that vertical distance falls to about 0.02 eV.", "The magnetic cell is twice as large as the crystal's primitive cell. That folds the bands, so the next band can be the same one, brought from another wavevector."], "on_the_method": {"known_error": "We have no test on magnets or on bands as narrow as its electrons' and holes', whose masses depend strongly on the functional and the U, and whose real carriers often hop as small polarons."}}, "run_times": {"this_property": ["r²SCAN+U single point with band energies, 9 runs (52 atoms, 49 k-points, spin-polarised): from 46 s (bands at 1 k-point) to 13 min (bands at 160 k-points) on 16 vCPUs, summing to 47 min.", "BoltzTraP2, band interpolation and Boltzmann transport (52 atoms, 22 bands, 446 irreducible k-points): 5 s on 4 vCPUs (AMD EPYC).", "Together these used 13 vCPU-hours."]}}